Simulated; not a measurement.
{"formula": "BaAgAuF6", "space_group": "C2", "property": "effective masses", "method": {"name": "r²SCAN without spin–orbit coupling or phonons, as the bare bands' conductivity masses, averaged over each edge's carriers at 300 K", "program": "The DFT code and BoltzTraP2 26.3.1"}, "notes": ["A carrier's mass is the harmonic mean over directions.", "The distance to the next band is the least at one k-point, among the states within 0.1 eV of the edge.", "Spin–orbit coupling on its heavy atoms can change the masses markedly.", "Values are capped at 50 mₑ. A heavier mass is only rough, and the interpolation's noise can make it far too light.", "Coordinates of k are in the reciprocal axes of the conventional cell.", "The remaining notes are on the crystal's structure and ground state.", "r²SCAN puts Cu's and Ag's filled d levels too high, so such a compound's gap is typically 1 to 2 eV too narrow, and can close."], "caution": "Some of these results are doubtful; see the notes after them.", "structure": {"cell": {"a": 8.049, "b": 5.783, "c": 7.74, "beta": 120.33}, "sites": [["Ag", "2a", 0, 0, 0], ["Ba", "2b", 0, 0.7014, 0.5], ["Au", "2a", 0, 0.5026, 0], ["F", "4c", 0.134, 0.9891, 0.3207], ["F", "4c", 0.1599, 0.5063, 0.8777], ["F", "4c", 0.2217, 0.5043, 0.2668]], "relaxed_in": "r²SCAN", "starting_structure": "a calculated one from the Alexandria database"}, "values": {"electron_mass_mₑ": 4.1, "electron_masses_by_direction_mₑ": {"at 9° from a": 1.8, "at 9° from the normal to the ab plane": 5.9, "along b": "over 50"}, "electron_density_of_states_mass_mₑ": 9.3, "effective_density_of_conduction_states_at_300_K_per_cm3": 7.1e+20, "conduction_bottom_at": "near k = (0.42, 0.04, −0.68)", "distance_to_the_next_conduction_band_eV": 2.71, "hole_mass_mₑ": 1.9, "hole_masses_by_direction_mₑ": {"along b": 0.88, "at 14° from the normal to the ab plane": 4.6, "at 14° from a": 5.4}, "hole_density_of_states_mass_mₑ": 2.8, "effective_density_of_valence_states_at_300_K_per_cm3": 1.2e+20, "valence_top_at": "zone-boundary point k = (1, 0, −0.5)", "distance_to_the_next_valence_band_eV": 1.07}, "ground_state": {"method": "r²SCAN", "program": "dft", "energy_above_hull_meV_per_atom": 73, "magnetic_order": "none"}, "notes_on_the_results": {"notes": ["Electrons, whose edge lies at a point near k = (0.42, 0.04, −0.68): 1.83 mₑ at 9° from a, 5.88 at 9° from the normal to the ab plane and 51 along b, with a harmonic mean of 4.08. Their density-of-states mass, with all bands and valleys, is 9.26 mₑ. At the edge's own wavevector, the next band lies 3.28 eV higher. Among the states within 0.1 eV of the edge, that vertical distance falls to about 2.71 eV.", "The gap of these bands, 0.70 eV, is well under HSE06's with spin–orbit coupling, 1.92, so their edges may be other states than the real ones, or have other shapes.", "The remaining notes are on the crystal's structure and ground state.", "The crystal's relaxation began in space group P1 with 9 atoms in the primitive cell, and ended within 0.03 Å of the higher symmetry of space group C2."], "on_the_method": {"known_error": "We have no test on bands as narrow as its electrons', whose masses depend strongly on the functional, and whose real carriers often hop as small polarons."}}, "run_times": {"this_property": ["r²SCAN single point with band energies, 5 runs (9 atoms, 196 k-points): from 19 s (bands at 212 k-points) to 29 s (bands at 311 k-points) on 16 vCPUs (AMD EPYC), summing to 2.0 min.", "r²SCAN single point with band energies (9 atoms, 196 k-points, bands at 1 k-point): 29 s on 4 vCPUs (AMD EPYC).", "BoltzTraP2, band interpolation and Boltzmann transport (9 atoms, 2 bands, 754 irreducible k-points): 16 s on 4 vCPUs (Intel Xeon).", "Together these used 35 vCPU-minutes."]}}